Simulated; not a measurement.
{"formula": "MnPtPaO6", "space_group": "C2/c", "property": "magnetic ordering temperature, exchange couplings and magnons", "method": {"name": "r²SCAN fit to collinear orders' energies, with a classical Monte Carlo", "program": "The DFT code and UppASD 6.0.2", "known_error": "On insulators in our tests, it came within a quarter of the measured ordering temperature for 8 of 17, and was mostly too high."}, "notes": ["The couplings are from the energies of collinear orders, with the relaxed crystal held. 19 runs were made, in cells of up to 72 atoms. The k-meshes have 27 to 54 points.", "The magnons are from linear spin-wave theory without anisotropy.", "The Curie–Weiss temperature is much rougher than an ordering temperature, and can have the wrong sign where couplings compete.", "A coupling's neighbours are the number of such pairs that an atom of its first site has, on average.", "With the same couplings, quantum spins S would have mean-field and Curie–Weiss temperatures (S + 1)/S times as large as these classical ones.", "For Cr, Mn, Fe and Ni, r²SCAN's couplings are about 1.2 to 2.2 times too strong (judging by Alaei et al., arXiv:2504.15764). Classical spins order too low, which partly hides that in the temperature.", "The values leave out spin–orbit coupling.", "The remaining notes are on the crystal's structure and ground state.", "Few compounds of Pa have been made, so a missing competing phase is likelier than usual.", "r²SCAN can choose the wrong magnetic order, or give one to a crystal that really has none."], "caution": "Some of these results are doubtful; see the notes after them.", "structure": {"cell": {"a": 5.126, "b": 9.395, "c": 8.942, "beta": 90.94}, "sites": [["Mn", "4a", 0, 0, 0], ["Pt", "4e", 0, 0.3491, 0.25], ["Pa", "4e", 0, 0.6764, 0.25], ["O", "8f", 0.1525, 0.1876, 0.3728], ["O", "8f", 0.1758, 0.1462, 0.8789], ["O", "8f", 0.1839, 0.499, 0.3775]], "relaxed_in": "r²SCAN", "starting_structure": "a calculated one from the Alexandria database"}, "values": {"neel_temperature_K": 56, "mean_field_temperature_K": 67, "curie_weiss_temperature_K": 12, "model_keeps_the_order": true, "magnon_bandwidth_meV": 13, "fastest_magnon_speed_km_per_s": 3.5, "slowest_magnon_speed_km_per_s": 2.1, "mean_spins_with_what_they_induce_μB": {"Mn": 4.0}, "chief_couplings": [{"pair": "Mn–Mn", "distance_Å": 4.47, "neighbours": 2, "spins": "opposed", "J_meV": -0.85}, {"pair": "Mn–Mn", "distance_Å": 5.13, "neighbours": 2, "spins": "parallel", "J_meV": 0.51}, {"pair": "Mn–Mn", "distance_Å": 5.35, "neighbours": 2, "spins": "opposed", "J_meV": -1.23}, {"pair": "Mn–Mn", "distance_Å": 5.35, "neighbours": 2, "spins": "opposed", "J_meV": -0.92}, {"pair": "Mn–Mn", "distance_Å": 6.75, "neighbours": 2, "spins": "opposed", "J_meV": -0.59}, {"pair": "Mn–Mn", "distance_Å": 6.95, "neighbours": 4, "spins": "parallel", "J_meV": 1.72}, {"pair": "Mn–Mn", "distance_Å": 7.0, "neighbours": 4, "spins": "parallel", "J_meV": 0.56}]}, "ground_state": {"method": "r²SCAN", "program": "dft", "energy_above_hull_meV_per_atom": 189, "magnetic_order": "antiferromagnetic"}, "notes_on_the_results": {"notes": ["They are fitted to E = −Σ J e·e over pairs of unit vectors, so a positive J favours parallel spins. There are 7 couplings, out to 7.0 Å, which take in those of longer bonds. The fit has no separate term for one bond within that reach, at 6.86 Å, so its coupling is either missing or taken in by others. The fit misses the energies by 0.18 meV per spin, where those energies span 14 meV per spin. So large a misfit could hide weak couplings that matter, so the results are rough.", "All of one atom's couplings add up to: Mn +17.4 meV. In such a sum each counts as positive where it favours this order. In the model, parallel spins lie 7.2 meV per spin above this order, with the structure held.", "In the model this order is stable against every small turn, so no spiral, canting or other order lies lower.", "The remaining notes are on the crystal's structure and ground state.", "The crystal's relaxation began in space group P-31c with 18 atoms in the primitive cell, and didn't keep that symmetry.", "Against the structure on which the magnetic orders were first compared, the lowest one's relaxation strains the crystal by up to 3.2% and shifts atoms by up to 0.19 Å.", "The ground state's band edges weren't searched for again with spin–orbit coupling, so its gap with that may be too wide.", "Without a U, the gap in r²SCAN of a compound with moments on an open d shell can be several times too narrow."]}, "run_times": {"this_property": ["r²SCAN single point, 19 runs (spin-polarised): from 24 s to 2.7 min (both of those: 72 atoms, 3×3×3 k-mesh) on 16 vCPUs (Intel Xeon), summing to 21 min.", "UppASD, classical Heisenberg Monte Carlo temperature scan with the model's ground state and spin waves (4 spins and 36 couplings per cell, supercells of some thousands of spins): 15 s on 16 vCPUs (Intel Xeon).", "Together these used 5.5 vCPU-hours."]}}